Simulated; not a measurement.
{"material": "amorphous SiO₂/largely crystalline HfO₂ with an oxide layer of 75% Pa and 25% Nb", "family": "dipole layers between amorphous silica and largely crystalline hafnia", "design": {"dopant": "Nb", "codopant": "Pa", "share": 75}, "added_cations_1e14_per_cm2": {"Nb": 1.81, "Pa": 5.44}, "method": "Learned potentials made this structure. NEP89 quenched the two films, and PET-MAD relaxed them, and then, with every mass set to 25 u, melted the middle of the stack at 5000 K, held it at 3200 K for 4.5 ps, cooled it to 1400 K in 9 ps and then to 100 K, and relaxed it. r²SCAN at 500 eV (PAW, Γ point, dipole correction) then relaxed it for up to 12 steps, towards 0.12 eV/Å. Atoms tagged 0 stayed where the potentials put them, and those tagged 2 moved as one body. The undoped stacks' and crystalline oxides' values were calculated beforehand in the DFT code, with the same PAW files. A threshold shift is the vacuum step of a blank, which is the same stack with a layer of HfO₂, less this stack's.", "check_against_measurements": "This method missed its check: for six elements, differences between mean shifts were 0.32 V off, where 0.25 was allowed and predicting no change gives 0.44. That supports a large change's direction, and not its size. The other quantities are unchecked. No measured shift was compared for Nb. No measured shift was compared for Pa.", "limits": "There is no silicon channel, gate metal or fixed charge, and the layer was put at the interface by hand. The potentials have no explicit long-range electrostatics. PET-MAD's energies favour large dipoles more than r²SCAN's do, so it probably exaggerates differences between layers. The slab's free faces can set its gap. The melt's height is fixed by an assumed volume for each oxide, which the added thickness mostly repeats.", "note": "This is one small glass. Its step scatters from glass to glass by 0.6 to 1.2 V, depending on the layer, so only the mean of many is a prediction. A state's shares are as the DFT code divides it among the atoms, and another division would give other shares.", "zero_of_the_shifts": "The blank only adds HfO₂ to HfO₂, which should shift nothing, yet its vacuum step lies 0.26 ± 0.05 V from that of the stack with no layer, for an unknown cause. So the zero of these shifts is unsure by about that much, and those from the blank were mostly more negative than the measured ones. This layer's mean shift is negative from the blank and positive from the stack with no layer, so the calculation doesn't show which way it moves a threshold.", "threshold_shift_of_all_cells_V": {"mean": -0.155, "standard_error": 0.06, "cells": 128, "mean_from_the_stack_with_no_layer": 0.11}, "r2SCAN": {"vacuum_step_hafnia_less_silica_eV": -1.302, "slab_gap_eV": 2.867, "highest_filled_state_shares": {"O": 0.87, "Si": 0.0, "Hf": 0.02, "Pa": 0.11, "Nb": 0.0}, "lowest_empty_state_shares": {"O": 0.11, "Si": 0.0, "Hf": 0.01, "Pa": 0.86, "Nb": 0.02}, "threshold_shift_V": -0.527, "largest_force_left_eV_per_angstrom": 0.042, "dopants": {"Nb": {"effective_coordination_number": 4.81, "oxygen_bond_angstrom": 1.922, "share_of_its_oxygens_on_Si": 0.6, "share_of_its_oxygens_on_Hf": 0.1}, "Pa": {"effective_coordination_number": 5.48, "oxygen_bond_angstrom": 2.186, "share_of_its_oxygens_on_Si": 0.13, "share_of_its_oxygens_on_Hf": 0.67}}, "Si_O_Si_bridges": 41, "oxygens_on_one_Si": 14, "O_O_bonds": 0}, "structure_from_the_learned_potentials": {"cell_angstrom": [10.5, 10.5, 30.0], "elements": "O O Si O O Si O O O O Si Si O Si O O Si Si Si O Si O O O Si Si O O O O Si Si O O O O Si O O O O O Si O Si Si O Si O O O O Si O O O O O O O O Si O Si Si Si O O Si O O O O O Hf O O O O O O Hf Hf Hf Hf O Hf Hf O O O O O O O Hf O Hf O O O O O O Hf O Hf Hf O O Hf O Hf O O O O O Hf Hf Hf O O Hf O O O Hf O O O Hf Hf O O Hf O O O O Hf Hf O O O Pa O O O Nb O O O O O O O Nb Pa O O Pa O O O O Pa Pa O Pa O O", "tags": "1001110011011110011100101001010001101000000101000011000101100111111101012112212121111221111122222121122112221122212211111111222211122122121122221111111111111111111111111111", "positions_angstrom": [[7.823, 9.65, 10.033], [4.109, 6.675, 7.523], [1.584, 4.051, 8.047], [1.822, 0.064, 13.063], [6.871, 5.198, 11.195], [3.084, 3.537, 10.78], [2.352, 7.379, 5.77], [8.678, 5.124, 7.664], [3.622, 2.032, 10.301], [1.285, 5.026, 14.176], [1.629, 8.667, 6.491], [8.128, 5.911, 11.916], [3.276, 6.732, 16.302], [1.256, 9.141, 9.52], [4.299, 4.627, 10.792], [1.655, 8.47, 8.117], [7.398, 9.168, 8.58], [10.246, 7.862, 11.705], [3.236, 9.788, 13.346], [9.248, 1.247, 10.76], [3.836, 0.393, 6.348], [2.869, 3.189, 7.579], [4.756, 2.495, 17.181], [0.127, 3.354, 7.882], [4.479, 5.878, 15.683], [7.943, 5.652, 6.3], [7.91, 9.407, 5.48], [10.347, 9.907, 9.339], [6.96, 10.434, 7.66], [1.007, 7.997, 10.67], [5.672, 6.67, 7.943], [6.789, 10.482, 6.039], [5.194, 10.15, 5.798], [2.34, 10.276, 9.869], [3.616, 8.884, 12.063], [5.534, 3.272, 6.705], [7.159, 6.116, 14.638], [0.074, 8.82, 6.003], [6.182, 8.06, 8.639], [6.534, 6.389, 6.612], [7.602, 4.289, 5.427], [2.514, 9.981, 6.096], [3.943, 3.288, 6.349], [4.896, 10.044, 10.168], [9.007, 8.393, 6.206], [5.022, 8.808, 11.278], [3.984, 0.674, 7.954], [2.973, 6.073, 6.517], [8.116, 2.613, 7.33], [3.692, 1.853, 5.595], [9.677, 9.393, 11.859], [1.932, 4.055, 9.708], [9.042, 3.619, 8.178], [3.614, 4.779, 5.695], [7.008, 1.477, 5.394], [5.155, 7.214, 10.837], [8.846, 6.849, 5.653], [9.047, 6.946, 11.058], [6.601, 4.101, 18.772], [8.65, 8.45, 7.804], [5.913, 5.393, 8.911], [3.732, 0.549, 9.571], [9.048, 4.678, 12.402], [9.272, 10.202, 10.502], [2.528, 3.98, 13.985], [5.501, 5.639, 10.481], [5.698, 6.772, 15.009], [2.635, 3.558, 12.376], [7.038, 2.917, 6.164], [6.22, 9.303, 12.282], [1.665, 5.462, 7.269], [7.002, 4.532, 14.921], [0.444, 5.97, 24.599], [6.679, 5.854, 20.642], [2.679, 4.222, 20.55], [8.085, 7.711, 22.59], [5.364, 0.716, 22.786], [6.616, 7.48, 18.742], [8.129, 2.459, 24.545], [9.688, 9.62, 17.198], [0.439, 2.47, 24.604], [2.48, 8.539, 16.384], [10.424, 9.479, 19.131], [6.45, 3.473, 16.505], [2.7, 7.755, 20.361], [0.437, 9.472, 24.606], [6.837, 4.21, 24.172], [7.88, 7.589, 20.441], [3.975, 2.465, 21.012], [0.052, 7.282, 13.173], [3.836, 0.991, 19.009], [3.941, 6.004, 20.945], [8.085, 4.208, 22.587], [8.129, 9.456, 24.551], [5.364, 4.215, 22.782], [1.587, 7.721, 24.177], [0.114, 0.718, 22.788], [0.039, 2.403, 19.138], [2.834, 7.727, 22.59], [9.276, 2.484, 20.91], [2.232, 2.589, 14.842], [8.084, 0.707, 22.592], [5.364, 7.718, 22.784], [5.266, 5.233, 16.975], [5.321, 5.866, 19.104], [0.112, 7.72, 22.79], [4.249, 2.466, 23.071], [6.835, 7.711, 24.175], [3.866, 4.719, 14.65], [8.026, 2.573, 17.222], [1.585, 0.72, 24.18], [8.134, 5.955, 24.545], [9.5, 2.465, 23.074], [1.25, 0.627, 18.79], [5.688, 2.464, 24.599], [2.88, 9.472, 24.55], [6.512, 1.695, 15.287], [6.74, 2.501, 20.799], [8.009, 4.222, 20.443], [7.804, 0.726, 20.513], [5.262, 2.514, 19.377], [3.938, 9.466, 20.812], [1.443, 8.049, 18.439], [2.55, 0.624, 20.507], [2.835, 4.218, 22.586], [2.885, 5.97, 24.54], [2.882, 2.473, 24.548], [9.502, 5.964, 23.073], [9.177, 5.945, 20.97], [7.441, 6.682, 13.147], [9.23, 9.463, 20.878], [9.498, 9.467, 23.077], [6.834, 0.71, 24.177], [3.063, 8.761, 14.552], [5.691, 5.964, 24.596], [4.252, 5.967, 23.068], [9.344, 7.643, 18.977], [0.114, 4.215, 22.788], [1.423, 9.381, 20.637], [6.751, 9.412, 20.454], [1.59, 4.218, 24.175], [4.248, 9.468, 23.075], [5.687, 9.463, 24.603], [2.835, 0.724, 22.593], [3.854, 9.804, 17.151], [0.152, 6.088, 18.283], [1.589, 3.052, 17.882], [1.536, 5.843, 19.987], [0.651, 7.606, 15.887], [8.767, 2.88, 11.641], [1.665, 0.066, 15.97], [4.011, 4.197, 19.127], [6.664, 9.624, 16.88], [6.499, 0.888, 18.862], [4.058, 7.549, 18.89], [10.109, 1.718, 15.972], [8.614, 6.506, 15.323], [10.482, 6.288, 14.845], [2.785, 1.591, 16.98], [10.109, 2.372, 12.914], [7.206, 2.2, 12.336], [8.288, 0.544, 16.705], [1.452, 2.545, 20.557], [0.072, 5.153, 16.542], [8.783, 3.561, 9.788], [4.41, 0.388, 13.679], [6.556, 0.43, 13.631], [0.408, 0.992, 14.296], [8.533, 0.08, 14.384], [5.439, 9.406, 18.611], [9.213, 0.792, 19.029], [9.578, 4.241, 18.982]]}, "structure_after_r2SCAN": {"cell_angstrom": [10.5, 10.5, 30.0], "elements": "O O Si O O Si O O O O Si Si O Si O O Si Si Si O Si O O O Si Si O O O O Si Si O O O O Si O O O O O Si O Si Si O Si O O O O Si O O O O O O O O Si O Si Si Si O O Si O O O O O Hf O O O O O O Hf Hf Hf Hf O Hf Hf O O O O O O O Hf O Hf O O O O O O Hf O Hf Hf O O Hf O Hf O O O O O Hf Hf Hf O O Hf O O O Hf O O O Hf Hf O O Hf O O O O Hf Hf O O O Pa O O O Nb O O O O O O O Nb Pa O O Pa O O O O Pa Pa O Pa O O", "tags": "1001110011011110011100101001010001101000000101000011000101100111111101012112212121111221111122222121122112221122212211111111222211122122121122221111111111111111111111111111", "positions_angstrom": [[7.808, 9.692, 10.023], [4.109, 6.675, 7.523], [1.584, 4.051, 8.047], [1.682, -0.015, 12.924], [6.861, 5.074, 11.158], [3.068, 3.463, 10.732], [2.352, 7.379, 5.77], [8.678, 5.124, 7.664], [3.635, 1.976, 10.275], [1.146, 4.856, 14.013], [1.629, 8.667, 6.491], [8.042, 5.912, 11.879], [3.075, 6.556, 16.142], [1.218, 9.136, 9.509], [4.288, 4.541, 10.783], [1.655, 8.47, 8.117], [7.398, 9.168, 8.58], [10.166, 7.824, 11.65], [3.037, 9.616, 13.224], [9.245, 1.258, 10.847], [3.836, 0.393, 6.348], [2.869, 3.189, 7.579], [4.561, 2.297, 16.944], [0.127, 3.354, 7.882], [4.281, 5.72, 15.523], [7.943, 5.652, 6.3], [7.91, 9.407, 5.48], [10.327, 9.943, 9.343], [6.96, 10.434, 7.66], [0.933, 7.969, 10.627], [5.672, 6.67, 7.943], [6.789, 10.482, 6.039], [5.194, 10.15, 5.798], [2.303, 10.268, 9.862], [3.511, 8.772, 11.927], [5.534, 3.272, 6.705], [6.943, 6.028, 14.489], [0.074, 8.82, 6.003], [6.182, 8.06, 8.639], [6.534, 6.389, 6.612], [7.602, 4.289, 5.427], [2.514, 9.981, 6.096], [3.943, 3.288, 6.349], [4.854, 9.967, 10.114], [9.007, 8.393, 6.206], [4.947, 8.718, 11.209], [3.984, 0.674, 7.954], [2.973, 6.073, 6.517], [8.116, 2.613, 7.33], [3.692, 1.853, 5.595], [9.629, 9.363, 11.846], [1.919, 4.031, 9.697], [9.042, 3.619, 8.178], [3.614, 4.779, 5.695], [7.008, 1.477, 5.394], [5.131, 7.127, 10.812], [8.846, 6.849, 5.653], [8.947, 6.934, 10.994], [6.448, 3.886, 18.513], [8.65, 8.45, 7.804], [5.913, 5.393, 8.911], [3.707, 0.502, 9.547], [8.989, 4.75, 12.505], [9.256, 10.226, 10.51], [2.376, 3.8, 13.875], [5.48, 5.558, 10.469], [5.463, 6.645, 14.847], [2.566, 3.4, 12.294], [7.038, 2.917, 6.164], [6.138, 9.237, 12.209], [1.665, 5.462, 7.269], [6.792, 4.429, 14.719], [0.245, 5.739, 24.319], [6.506, 5.637, 20.395], [2.477, 3.958, 20.246], [7.885, 7.48, 22.31], [5.164, 0.485, 22.505], [6.442, 7.282, 18.499], [7.929, 2.228, 24.265], [9.54, 9.419, 16.936], [0.239, 2.239, 24.324], [2.215, 8.344, 16.181], [10.262, 9.231, 18.853], [6.266, 3.325, 16.298], [2.511, 7.534, 20.092], [0.238, 9.241, 24.325], [6.637, 3.979, 23.892], [7.728, 7.372, 20.158], [3.779, 2.227, 20.732], [-0.05, 7.2, 13.101], [3.692, 0.769, 18.755], [3.733, 5.785, 20.668], [7.885, 3.977, 22.307], [7.929, 9.225, 24.27], [5.164, 3.984, 22.502], [1.387, 7.49, 23.896], [-0.086, 0.487, 22.508], [-0.133, 2.198, 18.893], [2.635, 7.496, 22.309], [9.084, 2.248, 20.623], [2.043, 2.421, 14.734], [7.885, 0.476, 22.312], [5.164, 7.488, 22.504], [5.086, 5.064, 16.789], [5.137, 5.672, 18.895], [-0.088, 7.489, 22.509], [4.049, 2.235, 22.791], [6.635, 7.48, 23.895], [3.713, 4.524, 14.526], [7.857, 2.401, 16.966], [1.385, 0.489, 23.899], [7.934, 5.724, 24.265], [9.3, 2.234, 22.794], [1.111, 0.435, 18.483], [5.488, 2.233, 24.319], [2.68, 9.241, 24.27], [6.287, 1.58, 15.076], [6.561, 2.283, 20.551], [7.839, 4.016, 20.181], [7.635, 0.505, 20.247], [5.111, 2.298, 19.135], [3.756, 9.244, 20.525], [1.292, 7.854, 18.214], [2.371, 0.406, 20.251], [2.636, 3.987, 22.306], [2.686, 5.74, 24.26], [2.683, 2.242, 24.268], [9.302, 5.733, 22.793], [8.995, 5.724, 20.703], [7.223, 6.682, 13.025], [9.047, 9.22, 20.587], [9.298, 9.236, 22.796], [6.634, 0.48, 23.896], [2.719, 8.486, 14.31], [5.492, 5.733, 24.316], [4.052, 5.736, 22.788], [9.223, 7.372, 18.695], [-0.086, 3.984, 22.508], [1.236, 9.19, 20.383], [6.581, 9.197, 20.178], [1.39, 3.987, 23.894], [4.048, 9.237, 22.795], [5.487, 9.232, 24.323], [2.635, 0.494, 22.313], [3.619, 9.573, 16.937], [0.019, 5.816, 17.957], [1.512, 2.954, 17.835], [1.375, 5.608, 19.648], [0.444, 7.191, 15.83], [8.699, 2.928, 11.636], [1.541, -0.112, 15.708], [3.897, 3.98, 18.913], [6.466, 9.463, 16.66], [6.356, 0.669, 18.6], [3.906, 7.358, 18.653], [10.054, 1.487, 15.946], [8.392, 6.393, 15.167], [10.236, 6.007, 14.628], [2.599, 1.375, 16.829], [9.995, 2.449, 12.959], [7.109, 2.21, 12.201], [8.118, 0.36, 16.558], [1.237, 2.275, 20.369], [-0.303, 4.811, 16.263], [8.798, 3.568, 9.79], [4.26, 0.137, 13.651], [6.378, 0.437, 13.426], [0.209, 0.874, 14.153], [8.375, 0.082, 14.283], [5.25, 9.189, 18.365], [9.056, 0.563, 18.759], [9.439, 4.036, 18.753]]}, "run_times": ["melt and quench of 2 cells with the learned potential PET-MAD, 64 runs (172 atoms): 2,257 to 5,533 s each on 4 vCPUs (AMD EPYC, Intel Xeon).", "r²SCAN relaxation, 128 runs (172 atoms): 308 to 2,374 s each on 16 vCPUs (AMD EPYC, Intel Xeon).", "HSE06 single point, 4 runs (172 atoms): 555 to 691 s each on 16 vCPUs (AMD EPYC)."]}